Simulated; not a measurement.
{"formula": "MgZnSe2", "space_group": "R3m", "property": "refractive index and optical absorption", "method": {"name": "r²SCAN+rVV10 by independent particles, moved to HSE06's gap, without excitons, local fields, phonons or spin–orbit coupling", "program": "dft", "known_error": "In our tests on 54 crystals with direct gaps over 1.2 eV, it missed the refractive index measured below the gap by 3% on average, while Abbe numbers were about a quarter too high, and absorption near the edge was often only half the measured."}, "notes": ["The onsets share the error of HSE06's gap. In our tests on 150 semiconductors to which it gave 1 to 4 eV, HSE06 missed the measured gap by 0.3 eV on average, and was up to about 1 eV too narrow in ionic ones.", "The remaining notes are on the crystal's structure and ground state.", "The gap in r²SCAN+rVV10 is typically 20 to 30% too narrow, by our tests."], "caution": "Some of these results are doubtful; see the notes after them.", "values": {"refractive_index_at_long_wavelengths": 2.27, "electronic_permittivity": 5.17, "refractive_index_at_589_nm": 2.4, "refractive_index_at_589_nm_by_polarisation": {"across c": 2.41, "along c": 2.37}, "birefringence_at_long_wavelengths": 0.02, "birefringence_at_589_nm": 0.035, "abbe_number": 12, "onset_of_direct_absorption_at_1_per_μm_eV": 2.8, "onset_above_band_gap_eV": 0.03, "onset_of_direct_absorption_at_10_per_μm_eV": 3.83, "direct_absorption_at_589_nm_per_μm": 0, "efficiency_of_an_ideal_solar_cell_0.5_μm_thick_by_direct_absorption_percent": 6.9}, "structure": {"cell": {"a": 4.084, "c": 20.106}, "sites": [["Mg", "3a", 0, 0, 0], ["Zn", "3a", 0, 0, 0.5001], ["Se", "3a", 0, 0, 0.1279], ["Se", "3a", 0, 0, 0.6216]], "relaxed_in": "r²SCAN+rVV10", "starting_structure": "a calculated one from the Alexandria database"}, "ground_state": {"method": "r²SCAN+rVV10", "program": "dft", "energy_above_hull_meV_per_atom": 32, "magnetic_order": "none"}, "notes_on_the_results": {"notes": ["Every transition is moved up by 0.54 eV, which makes the least direct gap 2.77 eV, as in HSE06. That is also its band gap.", "The transition across r²SCAN+rVV10's least direct gap, at Γ, is allowed: its Kane energy 2|p|²/m is 8.60 eV, as a mean over polarisations (13 across c and 0.00 along c). That is summed over the 2 transitions within about 0.03 eV of the lowest. Another strong transition lies only 0.06 eV higher, and isn't counted.", "The polarisations' onsets lie close together: their spread, from where one reaches 1 per μm to where all do, is 0.07 eV.", "Up to 10 eV, the mean ε₂, smoothed, has peaks of 12 at 6.2 eV and 8.9 at 8.3 eV.", "Sunlight (AM1.5G) offers 3.4 mA/cm² above the band gap of 2.77 eV, of which a film 500 nm thick on a mirror, with no reflection at its front, absorbs 3.1. With only the radiative loss of a perfect absorber with that gap, a film's efficiency would be 6.9%.", "Spin–orbit coupling, which is left out, narrows the least direct gap by 0.14 eV, and may move the onsets by as much. The Abbe number would be lower, with the edge so near to blue light.", "The remaining notes are on the crystal's structure and ground state.", "Another structure of this formula, one from Alexandria in space group Pna2_1, lies 8 meV per atom below the crystal."]}, "run_times": {"this_property": ["HSE06 single point with band energies (4 atoms, 108 k-points, bands at 1 k-point): 15 s on 16 vCPUs (AMD EPYC).", "r²SCAN+rVV10 single point with independent-particle optics, 2 runs (4 atoms, 196 k-points): 14 s (1 k-point for the optics, 8 empty bands) and 97 s (19 empty bands) on 4 vCPUs (AMD EPYC).", "Together these used 11 vCPU-minutes."]}}